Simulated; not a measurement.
{"formula": "CdZnSe2", "space_group": "P3m1", "property": "point defect", "of": {"defect": "Cd vacancy"}, "method": {"name": "r²SCAN+rVV10 supercell at one k-point, searched from several starting structures in PBEsol, corrected for its size, and set against HSE06's band edges", "program": "VASP 6.6.1, with our DFT code for the band edges and the permittivity, and pydefect 0.10.1 for the correction", "known_error": "This sort of defect wasn't checked systematically, but donors' levels deeper than 0.1 eV were 0.4 eV from measured ones on average, and anion vacancies' 0.6 eV, and localised holes were up to 0.8 eV too deep; formation energies were 0.5 eV off for Schottky and Frenkel pairs, nearly all in halides, and a like calculation of neutral oxygen vacancies was 0.8 eV off."}, "notes": ["Charges from +4 to −2 were calculated, in a supercell of 48 atoms whose images lie 10.7 Å apart. There, at one mean-value k-point, away from Γ, VASP relaxed 32 defect structures with PBEsol, and then, with r²SCAN+rVV10, the best at each charge that the defect held. A relaxation stops, often at its first step in the second functional, once it is predicted to gain under 4 meV more in the first or 8 meV in the second, and that gain is counted. One that runs out of steps may have up to 50 meV left. The size correction (after Kumagai and Oba) uses a static permittivity of 9.5 to 9.7 by axis.", "At a charge of 0 or above, the vacancy's holes can bond the anions around it in many ways. So further starting structures brought those anions together, or moved one towards the empty site. The most promising new structures, if any, were also relaxed in r²SCAN+rVV10, and count where it finds them clearly lower. A still lower one isn't ruled out.", "Only the nearest neighbours are listed, so longer bonds may be left out.", "The remaining notes are on the crystal's structure and ground state.", "The gap in r²SCAN+rVV10 is typically 20 to 30% too narrow, by our tests."], "caution": "Some of these results are doubtful; see the notes after them.", "structure": {"cell": {"a": 4.13, "c": 6.857}, "sites": [["Cd", "1a", 0, 0, 0], ["Zn", "1b", "1/3", "2/3", 0.492], ["Se", "1a", 0, 0, 0.3836], ["Se", "1b", "1/3", "2/3", 0.8476]], "relaxed_in": "r²SCAN+rVV10", "starting_structure": "a calculated one from the Open Quantum Materials Database"}, "values": {"host_band_gap_eV": 1.76, "stable_charges": [2, -1, -2], "further_charges_may_be_stable": true, "transition_levels": [{"charges": "+2/-1", "above_valence_band_eV": null, "below_conduction_band_eV": null}, {"charges": "-1/-2", "above_valence_band_eV": 0.94, "below_conduction_band_eV": 0.82}], "formation_energy_with_fermi_level_at_valence_band_top_eV": {"+2": 1.59, "0": 1.92, "-1": 2.06, "-2": 3.0}, "formation_energy_with_fermi_level_in_mid_gap_eV": 1.19, "growth_for_these_energies": {"favours_the_defect": "most", "chemical_potentials_from_elements_at_0_K_eV": {"Cd": -1.45}, "in_equilibrium_with": ["the phases into which the crystal would decompose, in its place", "elemental Se", "solid CdSe from the Materials Project"]}, "opposite_growth": {"chemical_potentials_from_elements_at_0_K_eV": {"Cd": 0.0}, "in_equilibrium_with": ["the phases into which the crystal would decompose, in its place", "elemental Cd"], "adds_to_formation_energy_eV": 1.45}, "unpaired_electrons": {"+2": 0, "-1": 1, "-2": 0}}, "ground_state": {"method": "r²SCAN+rVV10", "program": "our DFT code", "energy_above_hull_meV_per_atom": 29, "magnetic_order": "none"}, "notes_on_the_results": {"notes": ["Aligned by the mean electrostatic potential, HSE06's valence-band top lies 0.29 eV below r²SCAN+rVV10's, and its conduction-band bottom 0.26 eV above r²SCAN+rVV10's, whose gap is 1.21 eV with the supercell's settings. Unless it is said below, a deep level stays put while those edges move, so its depth changes by that edge's shift.", "The level (+2/−1) isn't settled, since if the localised hole comes out too deep, it comes out too near the valence band. The crossing (+2/−2) doesn't depend on that, and lies 0.35 eV above the valence-band top. At the level (−1/−2) the hole is localised on a single Se (one with 2 Cd and 1 Zn neighbours), though it is at the point of spreading. Its energy is taken from the orbital that it empties, in the distorted cell with that orbital filled, since r²SCAN would spread it out, and moves with the valence-band top from r²SCAN to HSE06. In our tests holes that spread this far over their neighbours came out 0.2 to 0.3 eV too deep in a cell of the usual size.", "At a charge of −2, its 4 nearest Se (at first 2.60 to 2.63 Å away) move about 0.3 Å inwards. At a charge of +2, one Se atom nearby moves 2.0 Å towards the site, and then has 2 Se at 2.36 Å. At a charge of −1 the defect has the localised hole. 49% of its orbital is on one Se, with 13% in all on two more Se nearby. The first Se's bond to Zn, of 2.40 Å, lengthens by 0.07 Å, and its 2 bonds to Cd, of 2.56 Å, lengthen by 0.07 Å. The Se moves 0.23 Å relative to those neighbours.", "At a charge of 0 it or the atoms near it can rearrange, but the best such structure that was found misses being stable by 0.01 eV where it comes nearest: its 4 nearest Se (at first 2.60 to 2.63 Å away) move by 0.2 to 0.7 Å inwards, and two Se have formed a bond of 2.45 Å.", "These energies put the crystal 29 meV per atom above its competing phases of other formulas, which is within the functional's error, so it is taken as level with them, which narrows the chemical potentials' range or fixes them.", "The following capture's numbers are only for information, and aren't settled, since the carrier is loosely trapped, and in GaN such a one's emission came out 0.8 eV too low. At a charge of −1 the defect can capture an electron from the conduction-band bottom, which frees 0.82 eV. The atoms then move, by 4.3 amu^½ Å in mass-weighted distance, and give 0.25 eV to phonons, so the emission peaks at 0.57 eV. Of that relaxation, 0.07 eV is the correction for the cell's size, mostly for the ions' polarisation beyond it. The motion and its forces are only those within the cell. By the forces that set off that motion, the phonons' mean energy is 16 meV, and so the Huang–Rhys factor is 16. That makes the band 0.15 eV wide at half its height in the cold, and 0.27 eV at 300 K. The two states' parabolas cross 0.31 eV up, which is the classical barrier to capture without light. Any error in HSE06's gap passes into these energies.", "These numbers aren't settled, and are only for information. Counted from the valence-band top, the runs put the level (+2/−1) at 0.16 eV.", "With the Fermi level less than 0.26 eV below the conduction-band bottom its energy is below zero, so it would form until it had pushed the Fermi level back.", "The remaining notes are on the crystal's structure and ground state.", "Another structure of this formula, one built by analogy in space group I-42d, lies 25 meV per atom below the crystal."]}, "run_times": {"this_property": ["Our DFT code, r²SCAN single point, 2 runs (4 atoms): 5 s (144 k-points) and 8 s (450 k-points) on 4 vCPUs (AMD EPYC).", "Our DFT code, r²SCAN single point with band energies, 2 runs (4 atoms, 144 k-points): 7 s (bands at 4 k-points) and 10 s (bands at 82 k-points) on 4 vCPUs (AMD EPYC).", "Our DFT code, HSE06 single point (4 atoms, 196 k-points): 22 s on 16 vCPUs (Intel Xeon).", "Our DFT code, r²SCAN single point with band energies (4 atoms, 240 k-points, bands at 4 k-points): 9 s on 4 vCPUs (Intel Xeon).", "Our DFT code, r²SCAN DFPT Γ-point phonons, permittivity and Born charges with their ground state (4 atoms, 288 k-points, 648-point k-mesh for the density and further k-points of its own for the field's response): 41 s on 16 vCPUs (Intel Xeon).", "pydefect, finite-size charge corrections, 39 runs: 2 to 5 s each on 4 vCPUs, summing to 1.8 min.", "Its runs, timed or not, include those on the perfect crystal, and any on an element, but not those behind its hull of competing phases."]}}